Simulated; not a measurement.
{"formula": "Ta2O5", "space_group": "C2/m", "property": "barrier to an ion's migration", "of": {"ion": "O", "charge": -2, "mechanism": "vacancy", "path": "the easiest"}, "method": {"name": "HSE06 in a supercell, on paths from nudged elastic bands in the learned potential PET-MAD", "program": "The DFT code, with UPET 0.3.1 and ASE 3.30 for the paths", "known_error": "In our tests on 21 barriers of charged defects in insulators, nearly all of them vacancies, HSE06 missed the measured one by 0.16 eV on average and was too low in 17, where r²SCAN missed by 0.13 eV."}, "notes": ["The barrier is the least energy, above the lowest form of one isolated vacancy, at which the hops that were found join into an endless path. The energy to make the vacancy, its binding to other defects, and zero-point motion are left out.", "The supercell has 63 atoms and repeats every 9.5 Å, with the crystal's lattice held. The vacancy is made by removing O²⁻, against a uniform background charge, so no polaron goes with it. The lattice is r²SCAN's, and HSE06's own could give another barrier. The potential has no notion of charge, so its own energies may be those of another charge.", "The potential's own figures come from structures that the learned potential PET-MAD relaxed and DFT didn't. The potential was trained on r²SCAN, and has no notion of charge.", "HSE06 samples the supercell's whole zone with one special k-point.", "Within one search, any second potential only recalculates the energies, with no atom moved, and its figures aren't given here.", "An element's sites are numbered in the order in which the structure lists them.", "The search follows a limited number of forms and hops, and can miss a lower path.", "Fixed settings of the search for hops, unless a run says otherwise: BFGS relaxes the defect's forms to 0.015 eV/Å or for 150 steps, whichever comes first. Each hop is first relaxed halfway along, in up to 5 of the roomiest ways past the atoms in between. Only hops that may bear on a barrier, and a few more, get a band, by one of those ways. Another way gets one only if its middle lies below that band's top, so a lower way can be missed. A band starts with 5 to 9 images between its ends, and has springs of 1 eV/Å² and the improved tangent. FIRE moves it to 0.3 eV/Å or for 25 steps, and then, with its top image climbing and looser limits for the others, to 0.04 eV/Å or for 80 steps. A band that passes a resting place is split there. A top image that hasn't settled is then moved on its own, by BFGS. A hop is given up if its ends relax to other places, if over 0.12 eV/Å is left on its top image, or if an atom jumps over 2.2 Å between images. In a larger cell BFGS relaxes each form and saddle to 0.01 eV/Å or for 110 steps, with a saddle kept from moving along its unstable mode, or along its band if none is found. It counts as lost there if its fastest atom's distance to one of its 4 nearest neighbours changes by over 0.3 Å. Any band still running 120 minutes into the search is stopped, and so is any relaxation at 180 minutes.", "Fixed settings of the denser bands in PET-MAD: up to 12 hops that still have no saddle, and may decide the easiest path or the barrier that was asked for, get such bands from two starts, and keep the lower. Those have 7 to 35 images between their ends, whatever number the run has set, and springs of 5 eV/Å². FIRE moves them whole for up to 250 steps, and only then do their top images climb, by BFGS. They are given up 220 minutes into the search, and in this potential the search's other two limits on time are 180 minutes longer than usual.", "Fixed settings of DFT's correction of a hop: it takes up to 10 quasi-Newton steps, which start from the potential's force constants and move no atom over 0.2 Å. They end once the next is predicted to change the energy by under 0.02 eV, or 0.06 after the last that is allowed, and that change is added. A saddle whose first forces reach 0.15 eV/Å (rms) is also tested by a step off it, if any step is left. HSE06 takes its own such steps after the semilocal functional's, from that one's geometry and force constants wherever it has settled the cell.", "The values leave out spin–orbit coupling.", "The remaining notes are on the crystal's structure and ground state.", "The gap in r²SCAN is typically 20 to 30% too narrow, by our tests."], "caution": "Some of these results are doubtful; see the notes after them.", "structure": {"cell": {"a": 12.996, "b": 3.836, "c": 3.879, "beta": 90.36}, "sites": [["Ta", "4i", 0.1459, 0, 0.0296], ["O", "2a", 0, 0, 0], ["O", "4i", 0.1491, 0, 0.5081], ["O", "4i", 0.3148, 0, 0.9983]], "relaxed_in": "r²SCAN", "starting_structure": "a calculated one from the Open Quantum Materials Database"}, "values": {"barrier_eV": 1.23, "path_crosses_the_crystal": "along c", "hops_calculated_in_DFT": [{"between": "O2 and O1", "length_Å": 2.73, "direction": "in the ac plane", "saddle_above_the_lowest_form_eV": 1.22}, {"between": "O2 and O1", "length_Å": 2.76, "direction": "in the ac plane", "saddle_above_the_lowest_form_eV": 1.23}], "energy_above_the_lowest_form_eV": {"O2": 0.0, "O1": 1.01}, "neighbours_of_the_moving_ion": {"at_the_limiting_saddle": "1 Ta at 1.75 Å", "nearest_other_atom_there": "O at 2.73 Å", "nearest_Ta_there_had_they_not_moved": "1.47 Å", "nearest_Ta_when_it_is_on_its_lattice_site": "2 at 1.90 Å"}, "by_the_learned_potential_alone": {"barrier_without_size_correction_eV": null, "energies_along_the_limiting_hop_without_size_correction_eV": [0.0, 0.25, 0.99, 1.2, 1.15, 1.02, 0.92], "limiting_hop_bows_by_Å": 0.1}}, "ground_state": {"method": "r²SCAN", "program": "dft", "energy_above_hull_meV_per_atom": 14, "magnetic_order": "none"}, "notes_on_the_results": {"notes": ["As the potential relaxes it in this supercell, without DFT, the vacancy is lowest at O2. It is 0.92 eV higher at O1 and 1.44 eV higher at O3.", "The barrier isn't corrected for the strain between the defect and its periodic copies, which is often worth 0.1 eV. The potential's correction, from a cell of 315 atoms (16.4 Å), wasn't applied, since its energies shift there against each other by up to 0.59 eV, which is more than strain would explain, so the cell's size may matter more than usual. With the larger cell's energies, the potential's own barrier would go from 1.20 to 1.71 eV. No elastic band was run there, and its forms and saddles were only relaxed again, so one of them may have turned into another.", "For comparison, r²SCAN by the DFT code puts the limiting saddle 1.27 eV above the same form of the vacancy, in the same supercell, where HSE06 has 1.23.", "On the vacancy as r²SCAN had relaxed it, HSE06 found forces of 0.10 eV/Å (rms), and took 1 step, which moved atoms by up to 0.04 Å. On the saddle as r²SCAN had relaxed it, HSE06 found forces of 0.12 eV/Å (rms), and took 1 step, which moved atoms by up to 0.08 Å.", "Of 16 candidate hops, the potential has a finished band for 8. With no correction for the cell's size, it has the limiting hop's top at 1.20 eV. The lowest hops that this calculation left to the potential are one from O2 to O3, of 2.79 Å, with its top at 1.73 eV; one from O2 to O3, of 2.75 Å, at 1.73 eV; one from O3 to O3, of 2.55 Å, at 2.03 eV. Those with no finished band include one from O2 to O3, of 2.86 Å in the ac plane, whose roughly relaxed middle lies at 2.45 eV.", "HSE06's barrier was sought only for the easiest path. In the semilocal functional, the easiest path takes 1.27 eV, and joining hops into one network in all three directions takes 2.15 eV, by a calculation that rests partly on structures which only the potential relaxed.", "The potential's own barrier has no value, since the vacancy's forms shift against each other by 0.58 eV between supercells of 63 and 315 atoms. Taken as they stand, its energies give 1.20 eV in this supercell.", "The remaining notes are on the crystal's structure and ground state.", "The crystal lies 14 meV per atom above another structure of this formula, one built by analogy with a form of Nb₂O₅, in space group C2/c."]}, "run_times": {"this_property": ["HSE06 single point, 9 runs: from 7 s (7 atoms, 60 k-points) to 38 s (62 atoms, 1 k-point, charged cell) on 16 vCPUs (AMD EPYC), summing to 4.4 min.", "The learned potential PET-MAD, relaxations and nudged elastic bands for a vacancy's hops, then single points of the smaller cell in PET-OMat (62 atoms, at least 8 paths, minima and saddles relaxed again with 314 atoms): 21 min on 16 vCPUs (AMD EPYC).", "The learned potential PET-MAD, finite-difference Hessian to precondition DFT's steps, 4 runs (62 atoms): 63 to 77 s each on 4 vCPUs (AMD EPYC), summing to 4.4 min.", "r²SCAN single point, 11 runs (62 atoms, 1 k-point, charged cell): 14 to 17 s each on 4 vCPUs (AMD EPYC), summing to 2.8 min.", "Together these used 7.3 vCPU-hours."]}}